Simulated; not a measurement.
{"material": "amorphous Hf₅₉La₃₂Sr₉ oxynitride with 30% N", "nominal_atomic_percent": {"Hf": 23.4, "La": 12.69, "N": 18.1, "O": 42.24, "Sr": 3.57}, "how_its_cells_were_made": "The learned potential PET-MAD-S 1.6 cooled 6 melts of about 100 atoms (starting temperature 4400 to 4500 K) at 96 to 99 K/ps, with its pressure corrected to DFT's, to 45% of their starting temperature, and then to 300 K in a few ps. VASP, in r²SCAN+rVV10 without spin, then relaxed each glass's atoms and volume at 0 K. Springs kept the hot anions from pairing. So fast a quench leaves more disorder than a real glass has, and the composition may really crystallise or unmix.", "cell": "Number 2 of 6. One cell's values scatter about the glass's.", "atoms_in_the_cell": {"Hf": 24, "La": 12, "N": 18, "O": 42, "Sr": 3}, "structure": {"method": "A learned potential's quench, last relaxed in r²SCAN+rVV10 by our DFT code.", "cubic_cell_side_angstrom": 11.365, "positions_angstrom": {"Hf": [[8.57, 7.98, 1.09], [3.22, 1.93, 3.53], [1.21, 2.31, 0.72], [6.09, 9.35, 7.0], [6.23, 1.07, 9.02], [6.31, 8.79, 10.68], [2.76, 8.17, 10.96], [10.58, 1.0, 3.62], [2.02, 6.27, 4.68], [4.09, 2.96, 9.8], [0.55, 3.64, 3.97], [5.43, 0.56, 5.39], [10.0, 4.14, 1.11], [9.23, 2.89, 9.51], [0.09, 10.2, 1.13], [3.35, 4.53, 1.44], [9.11, 10.08, 9.32], [0.64, 6.59, 1.51], [6.94, 4.84, 0.21], [3.65, 10.84, 8.45], [4.69, 4.92, 4.27], [11.15, 9.06, 4.21], [9.87, 6.51, 10.16], [10.5, 4.43, 6.93]], "La": [[0.54, 0.7, 9.3], [1.25, 4.88, 9.58], [8.87, 7.51, 7.0], [6.78, 3.85, 6.61], [5.21, 7.48, 2.18], [7.94, 9.9, 3.73], [8.77, 5.87, 3.77], [8.04, 0.54, 0.58], [4.3, 6.63, 7.67], [6.98, 2.55, 3.2], [2.76, 3.07, 6.63], [1.14, 8.35, 7.89]], "N": [[2.61, 4.43, 3.51], [6.76, 6.85, 0.27], [4.5, 0.81, 9.94], [5.45, 0.04, 7.37], [9.94, 6.42, 1.01], [4.68, 2.58, 4.74], [8.11, 4.09, 1.76], [4.5, 8.92, 0.32], [0.91, 7.45, 3.43], [0.81, 4.66, 5.74], [3.99, 6.84, 4.2], [5.54, 2.89, 8.38], [8.8, 4.73, 10.49], [3.1, 2.44, 1.5], [5.99, 9.98, 5.01], [10.62, 6.08, 8.21], [8.73, 8.2, 10.16], [11.18, 2.45, 2.25]], "O": [[9.49, 8.05, 4.84], [4.49, 4.78, 6.28], [8.8, 0.77, 2.8], [5.17, 5.0, 2.21], [0.5, 10.79, 3.02], [7.17, 10.7, 10.0], [1.59, 1.94, 4.63], [1.19, 4.55, 0.74], [8.92, 5.35, 6.02], [7.3, 9.63, 1.11], [3.87, 0.09, 3.83], [4.89, 4.2, 11.15], [0.47, 6.87, 10.67], [9.45, 0.84, 9.03], [9.92, 10.77, 4.8], [3.18, 4.34, 8.57], [1.23, 0.32, 0.31], [6.73, 4.72, 4.4], [5.5, 8.65, 8.91], [10.89, 5.03, 2.85], [2.88, 6.53, 0.97], [6.58, 7.36, 6.78], [10.83, 9.96, 8.34], [11.27, 3.12, 8.32], [10.07, 10.64, 11.12], [0.93, 9.26, 5.75], [7.51, 2.22, 10.34], [2.28, 9.81, 9.62], [10.63, 2.68, 11.01], [2.01, 2.59, 10.18], [7.2, 1.48, 5.37], [8.78, 3.17, 7.57], [6.14, 1.08, 1.76], [7.57, 7.62, 2.86], [1.26, 8.67, 0.91], [3.8, 9.25, 7.12], [2.77, 7.02, 9.35], [9.95, 9.16, 2.17], [8.06, 9.79, 7.48], [2.3, 6.91, 6.54], [2.38, 0.79, 7.74], [10.32, 2.51, 4.96]], "Sr": [[3.22, 9.32, 4.8], [4.14, 0.04, 0.93], [9.19, 0.83, 6.6]]}}, "density": {"method": "The volume that VASP's r²SCAN+rVV10 gave after the learned potential's quench.", "known_error": "It was 4% from the measured density (root mean square) in 45 oxide glasses and dense films.", "g_per_cm3": 8.07}, "thermal_conductivity": {"method": "Calculated by the harmonic theory of Allen and Feldman, in r²SCAN+rVV10 without spin, by our plane-wave PAW DFT code. That relaxed the cell's atoms again at its volume, to 0.003 eV/Å, and found its force constants by perturbation theory, at 500 eV and Γ. They were interpolated to 4×4×4 wavevectors, with the long-ranged forces of the Born charges. A mode's diffusivity sums its couplings to the others by the heat flux, and we gave that sum's delta function a Gaussian's standard deviation of 0.95 meV, which is four spacings of the lower half of the modes. The modes have Bose–Einstein statistics, and the structure is frozen at every temperature. Anharmonicity, the long free paths of sound waves, any electrons' heat and a film's interfaces are left out.", "known_error": "It usually reads low, and it failed its check on films. For about 55 bulk oxide glasses at room temperature, it gave a median 0.8 of the measured value, and 0.65 to 1.1 for eight in ten. About a quarter of those were measured as diffusivities, which we multiplied by our own heat capacities. For 19 oxide and nitride films the median was 0.8 too, but that range was 0.5 to 1.6, and it predicted the changes between one laboratory's films no better than assuming none. In–Zn and In–Ga–Zn oxides read 0.45 to 0.75, and no oxide of Hf or Zr could be checked. Other temperatures are nearly unchecked, and the cold values can be much lower still, as Si₃N₄'s was at 100 K.", "cautions": ["Some of these results are doubtful; see the notes after them."], "at_300_k_w_per_m_k": 0.731, "along_x_y_and_z_at_300_k_w_per_m_k": [0.683, 0.729, 0.78], "by_temperature_w_per_m_k": {"100 K": 0.413, "150 K": 0.536, "200 K": 0.625, "250 K": 0.687, "300 K": 0.731, "400 K": 0.785, "500 K": 0.814, "600 K": 0.832}, "notes_on_the_results": {"cautions": ["In this cell, the Bragg reflections are near or over our limit for a glass, so there may be some crystalline order.", "In this cell, some interpolated modes away from Γ are imaginary, and are left out."]}}, "dielectric_response": {"method": "Perturbation theory in r²SCAN+rVV10 by our DFT code, on a shifted 2×2×2 mesh, with the ions' part from the harmonic modes at Γ. One soft mode can dominate that part in a cell.", "known_error": "These weren't themselves checked against measurements. In 356 oxide cells both constants were a median 2% above those of a method in VASP, whose static constant erred by about 25% against measured oxides. That one was 1.6 to 1.8 times too high for five of nine films with much La or Zr, and only 0.4 to 0.6 of the four highest measured constants, those of Nb₂O₅, SrTa₂O₆, LaLuO₃ and a bismuth borate.", "electronic_dielectric_constant": 4.99, "static_dielectric_constant": 26.6, "mean_born_charges_e": {"Hf": 4.59, "La": 4.22, "N": -3.15, "O": -2.67, "Sr": 2.66}}, "run_times": ["r²SCAN+rVV10 relaxation, perturbation theory with a field and Allen–Feldman sums in our DFT code (99 atoms): 1,021 s on 16 vCPUs (AMD EPYC)."]}